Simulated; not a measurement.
{"material": "amorphous SnO₂", "defect": "Nb in place of Sn", "method": "These results are calculated by density functional theory, in the hybrid HSE06 unless a key names another functional. The film is modelled by 6 periodic cells, with no surface, which were chosen from 8 for a low energy and a wide gap. First the learned potential PET-MAD-S 1.6 quenched them from the melt at about 60 K/ps, with springs to keep hot anions from pairing. r²SCAN then aged each by keeping whichever of over 100 local disturbances lowered it, and r²SCAN+rVV10 relaxed it to zero stress. Plain r²SCAN then relaxed its atoms once more. Each site is a random Sn atom of a cell. The film only relaxes about the defect, and isn't melted or annealed with it, so an impurity that was there during growth may be bonded otherwise. Our plane-wave PAW DFT code relaxed each charge at fixed volume and spin, first in r²SCAN (500 eV) from distorted starts and from the neighbouring charges' structures, and then in HSE06 (450 eV) from the best of those, at the k-point (¼, ¼, ¼), with Γ too for the band edges. Spin–orbit coupling and zero-point motion are left out. Charged cells have Kumagai and Oba's correction, and vertical levels that of Gake et al., both in our own code, with the film's dielectric constants from perturbation theory in r²SCAN, at Γ in one to three of its cells.", "known_error": "In our tests, mostly on vacancies, H and main-group guests in oxides and nitrides, a site's thermodynamic level in HSE06 moved by 0.05 eV in VASP at the same structures (root mean square), by 0.2 in a cell four times as large, and by 0.2 with 60% more starts, which moved a mean of six sites by 0.1. Most hardly moved, and a few by 1 eV or more. Those starts moved HSE06's vertical levels by 0.4 eV, and formation energies in both HSE06 and r²SCAN by 0.2, apart from two sites in Si₃N₄. Where we compared them, HSE06's gaps of such cells lay from about 1.5 eV under measured ones (SiO₂ and AlN) to about 1 over (Nb₂O₅), so whether a level near an edge is in a real film's gap isn't settled.", "check_against_measurements": "In HSE06, eleven vertical levels in amorphous oxides were 0.9 eV from measured absorption, photoemission and detrapping energies (root mean square), which misses our bar of 0.6, though an absorption also has the attraction that these leave out. The error in a change was 1.2 eV, against 2.1 for predicting none. HSE06's thermodynamic levels in two silicate glasses failed against redox potentials in melts: under 80% of pairs were in order, and changes were worse than predicting none. A melt compensates each charge and these cells don't, and the errors follow the defect's charge, by about 1 eV for each unit.", "definitions": "A level is the Fermi level at which two relaxed charges are equal in energy, whatever barrier lies between them. A vertical level keeps the atoms of its first charge, and has no attraction between electron and hole. Each method's edges are its own highest filled and lowest empty levels of the same cell with nothing added. They can be tail states, and they and the film's own traps can lie on the miscoordinated atoms that a fast quench leaves. U is the level at which a charge gains an electron less that at which it loses one. It is given only at sites where every carrier is on or beside the defect, and the spin on the Nb changes in both steps with no bond between anions made or broken, so its mean needn't be the difference of the mean levels. A carrier counts as spread if under about half of it lies in a sphere of 15 atoms' volume. So small a cell can't hold a shallow, hydrogen-like state. A state with no unpaired electron is spin-restricted. Each method has its own state of each charge, which is the lowest that it found, except that one with a spread carrier has to be 0.7 eV lower to count, and one with a carrier trapped elsewhere 0.5 eV. Charges that weren't tried can be lower, as the film itself can trap further carriers. A bond is any contact within 0.45 Å of the covalent radii's sum that no third atom bridges at over 80°. Formation energies have the Fermi level at the method's own valence edge, and exchange atoms with bcc Nb and grey Sn. They leave out what the glass itself gained, where undoing the defect shows a gain. If the Nb held all the change, its formal valence would be the charge plus 4. An atom's spin or share is that in its Voronoi cell.", "charges_tried": ["+1", "0", "−1"], "site": "3 of 6", "place_angstrom": [11.03, 5.66, 0.33], "bonds_of_the_Sn_that_was_there_in_r2scan": "O at 2.02, O at 2.05, O at 2.05, O at 2.07, O at 2.07, O at 2.11 Å", "the_host_cells_atoms_by_number_of_bonds_in_r2scan": {"O": {"2": 6, "3": 63, "4": 1}, "Sn": {"5": 7, "6": 26, "7": 2}}, "structure_before_relaxing_made_from_the_r2scan_host": {"lattice_angstrom": [[11.055, -0.029, 0.294], [-0.033, 10.935, 0.009], [0.3, 0.011, 10.992]], "positions_angstrom": {"O1": [2.7, 7.37, 2.91], "O2": [2.78, 3.49, 9.49], "O3": [1.18, 5.95, 7.77], "O4": [7.9, 0.56, 2.01], "O5": [6.84, 5.52, 5.98], "O6": [4.8, 1.74, 8.73], "O7": [2.61, 1.46, 0.22], "O8": [8.23, 10.65, 9.56], "O9": [5.56, 3.01, 2.91], "O10": [2.59, 2.99, 2.46], "O11": [0.61, 1.98, 4.52], "O12": [7.83, 2.96, 0.97], "O13": [1.97, 9.09, 0.44], "O14": [7.21, 7.08, 8.13], "O15": [4.06, 9.74, 4.47], "O16": [9.7, 3.33, 2.94], "O17": [9.35, 5.8, 1.51], "O18": [0.13, 1.37, 2.03], "O19": [7.12, 10.46, 4.66], "O20": [9.08, 8.6, 1.82], "O21": [4.28, 8.81, 1.6], "O22": [10.06, 2.0, 10.49], "O23": [0.79, 4.03, 0.92], "O24": [5.97, 6.22, 0.98], "O25": [1.01, 0.75, 8.56], "O26": [7.3, 2.16, 9.53], "O27": [8.16, 2.06, 5.32], "O28": [6.03, 9.34, 8.86], "O29": [4.52, 7.63, 10.32], "O30": [3.42, 7.42, 5.32], "O31": [0.66, 7.01, 1.48], "O32": [7.35, 5.45, 2.99], "O33": [8.42, 9.14, 6.77], "O34": [9.36, 4.67, 5.61], "O35": [11.0, 7.51, 10.44], "O36": [6.04, 3.33, 7.26], "O37": [6.68, 8.38, 2.82], "O38": [2.47, 0.24, 2.85], "O39": [9.8, 6.7, 7.44], "O40": [1.32, 10.71, 5.54], "O41": [7.27, 4.78, 9.84], "O42": [4.96, 6.11, 3.9], "O43": [10.12, 9.22, 8.73], "O44": [9.99, 0.81, 7.36], "O45": [6.08, 8.06, 5.68], "O46": [10.35, 4.78, 9.79], "O47": [9.61, 10.64, 4.34], "O48": [6.77, 0.32, 7.13], "O49": [5.82, 0.34, 11.05], "O50": [1.97, 8.74, 7.93], "O51": [0.37, 9.19, 2.78], "O52": [0.8, 8.02, 5.4], "O53": [0.29, 5.29, 3.59], "O54": [10.34, 10.58, 0.36], "O55": [3.63, 10.47, 9.78], "O56": [4.91, 3.15, 0.35], "O57": [4.92, 1.18, 5.28], "O58": [8.94, 3.64, 7.96], "O59": [3.32, 3.18, 4.81], "O60": [4.87, 0.6, 2.34], "O61": [3.58, 5.29, 1.36], "O62": [2.79, 1.67, 7.18], "O63": [4.0, 9.92, 7.06], "O64": [9.13, 7.14, 4.39], "O65": [0.76, 3.43, 7.0], "O66": [2.23, 6.09, 10.35], "O67": [4.82, 5.15, 9.44], "O68": [7.8, 7.72, 10.59], "O69": [3.83, 4.72, 6.84], "O70": [4.14, 7.02, 7.84], "Sn71": [6.36, 0.38, 9.14], "Sn72": [0.6, 0.09, 3.59], "Sn73": [5.4, 4.9, 2.38], "Sn74": [7.77, 3.66, 6.32], "Sn75": [5.52, 10.23, 5.81], "Sn76": [8.55, 0.24, 6.04], "Sn77": [9.24, 5.21, 3.61], "Sn78": [0.81, 7.29, 3.57], "Sn79": [3.79, 1.7, 3.6], "Sn80": [10.53, 4.81, 7.51], "Sn81": [4.91, 6.32, 6.04], "Sn82": [0.67, 3.3, 2.94], "Sn83": [9.44, 1.77, 1.52], "Sn84": [8.13, 9.8, 3.11], "Sn85": [8.03, 7.24, 6.11], "Sn86": [2.89, 7.26, 0.87], "Sn87": [6.24, 6.55, 9.92], "Sn88": [2.47, 9.07, 5.92], "Sn89": [3.48, 10.6, 0.98], "Sn90": [10.24, 0.2, 9.46], "Sn91": [7.72, 7.06, 1.58], "Sn92": [4.29, 2.73, 6.44], "Sn93": [2.8, 3.56, 0.54], "Sn94": [4.01, 8.82, 8.76], "Sn95": [5.76, 3.44, 9.37], "Sn96": [8.09, 8.77, 8.82], "Sn97": [11.02, 8.85, 1.03], "Sn98": [0.84, 1.53, 6.55], "Sn99": [8.79, 3.51, 10.0], "Sn100": [0.28, 7.73, 8.12], "Sn101": [2.98, 5.4, 8.56], "Sn102": [2.83, 1.33, 9.2], "Sn103": [4.58, 8.09, 3.49], "Sn104": [6.19, 1.75, 1.34], "Nb105": [11.03, 5.66, 0.33]}}, "gap_in_hse06_ev": 2.38, "gap_in_r2scan_ev": 1.26, "levels": [{"charges": "+1/0", "above_valence_edge_in_hse06_ev": null, "below_conduction_edge_in_hse06_ev": null, "notes_on_hse06": ["Here there is no value, as a carrier is spread over the cell at charge 0."]}, {"charges": "0/−1", "above_valence_edge_in_hse06_ev": null, "below_conduction_edge_in_hse06_ev": null, "notes_on_hse06": ["Here there is no value, as a carrier is spread over the cell at charge 0 and −1."]}], "states_in_hse06": [{"charge": "+1", "unpaired_electrons": 0, "lowest_of_the_charges_tried_at_fermi_levels": "throughout the gap", "formation_energy_in_r2scan_ev": -5.29, "correction_included_in_hse06_ev": 0.13, "bonds_of_the_added_Nb": "O at 1.85, O at 1.93, O at 1.93, O at 2.02, O at 2.07, O at 2.12 Å", "unpaired_electrons_tried_in_either_method": [0], "starts": {"HSE06": 1, "r²SCAN": 6}, "largest_force_ev_per_angstrom": 0.031, "relaxed_positions_of_atoms_that_moved_over_0.15_angstrom": {"O17": [9.47, 5.92, 1.53], "O46": [10.32, 4.78, 10.09], "O58": [9.01, 3.79, 7.96], "Sn80": [10.58, 4.83, 7.22]}}, {"charge": "0", "unpaired_electrons": 1, "carriers": "some spread over the cell", "bonds_of_the_added_Nb": "O at 1.85, O at 1.93, O at 1.94, O at 2.02, O at 2.07, O at 2.11 Å", "atoms_with_most_spin": [{"atom": "Sn78", "spin": 0.03, "from_the_added_atom_angstrom": 3.9, "bonds": "O at 1.96, O at 1.99, O at 2.08, O at 2.10, O at 2.10 Å"}], "unpaired_electrons_tried_in_either_method": [1], "starts": {"HSE06": 2, "r²SCAN": 7}, "largest_force_ev_per_angstrom": 0.02, "relaxed_positions_of_atoms_that_moved_over_0.15_angstrom": {"O17": [9.46, 5.9, 1.52], "O46": [10.32, 4.79, 10.06], "O58": [9.01, 3.78, 7.95], "Sn80": [10.58, 4.83, 7.21]}}, {"charge": "−1", "unpaired_electrons": 0, "carriers": "some spread over the cell", "bonds_of_the_added_Nb": "O at 1.85, O at 1.93, O at 1.94, O at 2.02, O at 2.07, O at 2.10 Å", "other_minima": [{"uncorrected_energy_over_this_in_hse06_ev": 0.58, "unpaired_electrons": 2}], "unpaired_electrons_tried_in_either_method": [0, 2], "starts": {"HSE06": 4, "r²SCAN": 12}, "largest_force_ev_per_angstrom": 0.012, "relaxed_positions_of_atoms_that_moved_over_0.15_angstrom": {"O46": [10.33, 4.79, 10.04], "Sn80": [10.59, 4.83, 7.21]}}]}